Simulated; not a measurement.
{"formula": "Na2InPaTe4", "space_group": "P2/m", "property": "orbital make-up of the electronic states", "method": {"name": "r²SCAN+rVV10, with Löwdin's projections of the states", "program": "our DFT code", "known_error": "In our tests on 61 crystals, our DFT code and VASP agreed within 0.05 eV on a centre and 1 point on a share nine times in ten, but another choice of orbitals often changes a share by 10 to 60% of itself, and typically moves a centre by 0.1 eV, or by 0.3 for an early metal's d and 0.7 for a metal's p."}, "notes": ["Our DFT code projects the states on free atoms' orbitals, made orthogonal by Löwdin's method, and our own script averages over energy, so counts and shares are approximate.", "A shell's centre is the mean energy of the middle 80% of its filled states, over all its element's atoms, and its marks are the means around their 10% and 90% points. Its count includes its share of the bonds, so a formally empty shell has one too.", "Energies are from the Fermi level, and states are counted down to −12 eV, or −17 for In 5s, In 5p, Pa 6d, Te 5s and Te 5p. A shell may have gaps between its marks, so its centre is a mean and needn't be a level. Weight in a distant band can pull a mark far out, and the centre too.", "In reality the 5f states of Pa are much changed by spin–orbit coupling and by correlation, which are left out, so their figures are only a rough guide.", "Densities of states are of both spins, and are converged to about 5%, except beside narrow peaks and in dips. Those at the Fermi level are averaged over about 0.1 eV, so beside a steep edge they take in its tail.", "The rest of the states lies in shells that aren't named, such as most elements' outer s, or in no orbital, as between the atoms. Most metals' empty p shells aren't projected on, so their neighbours' counts and shares take in part of that weight.", "The d shell of Pa is wide enough to take in part of the neighbours' states, so its weight in the filled states and at the Fermi level can be too high.", "These states are calculated without spin–orbit coupling, which would split In 5p and Te 5p.", "The remaining notes are on the crystal's structure and ground state.", "Few compounds of Pa have been made, so a missing competing phase is likelier than usual.", "A partly filled 5f shell has several states in r²SCAN, and a calculation can end in one that is up to 0.1 eV per atom above the lowest, with another gap and another ranking of the magnetic orders. In our tests, r²SCAN's volumes for metals with moments on uranium, plutonium or americium ran from 6% too small to 15% too large.", "The ground state's moments on protactinium are the spins alone, without the orbital moments that spin–orbit coupling brings. The real moments on protactinium, and their order, may be quite different, and in many such metals they vanish.", "DFT can miss strong correlation in the 5f bands of protactinium, so the real states at the Fermi level may be quite different.", "r²SCAN+rVV10 can give a metal moments that are too large, or that the real one lacks, and can choose the wrong order."], "caution": "The crystal's structure or ground state is in some doubt; see the notes after the results.", "values": {"filled_shells": {"In 5s": {"electrons_per_atom": 1.5, "centre_eV": -4.24, "lower_mark_eV": -7.8, "upper_mark_eV": -0.2}, "In 5p": {"electrons_per_atom": 1.5, "centre_eV": null, "lower_mark_eV": null, "upper_mark_eV": -2.1}, "Pa 6d": {"electrons_per_atom": 2.7, "centre_eV": null, "lower_mark_eV": null, "upper_mark_eV": -1.0}, "Pa 5f": {"electrons_per_atom": 1.8, "centre_eV": -1.15, "lower_mark_eV": -2.9, "upper_mark_eV": -0.1}, "Te 5s": {"electrons_per_atom": 1.7, "centre_eV": -11.15, "lower_mark_eV": -11.6, "upper_mark_eV": -9.5}, "Te 5p": {"electrons_per_atom": 4.5, "centre_eV": -2.68, "lower_mark_eV": -4.3, "upper_mark_eV": -1.5}}, "states_at_the_fermi_level_per_eV_per_atom": 0.36, "mean_states_per_eV_per_atom_in_ranges_from_the_fermi_level": {"−1.5 to 0 eV": 0.27, "−0.3 to 0 eV": 0.43, "0 to 0.3 eV": 0.33, "0 to 1.5 eV": 1.06}, "shares_at_the_fermi_level_percent": {"Pa 5f": 30, "In 5s": 25, "Te 5p": 22, "Pa 6d": 17, "Te 5s": 1, "In 5p": 1, "the rest": 3}, "states_at_the_fermi_level_per_eV_per_atom_of_its_element": {"In 5s": 0.73, "In 5p": 0.021, "Pa 6d": 0.49, "Pa 5f": 0.86, "Te 5s": 0.009, "Te 5p": 0.16}}, "structure": {"cell": {"a": 7.7, "b": 4.367, "c": 7.921, "beta": 108.48}, "sites": [["Na", "1a", 0, 0, 0], ["Na", "1f", 0, 0.5, 0.5], ["In", "1e", 0.5, 0.5, 0], ["Pa", "1g", 0.5, 0, 0.5], ["Te", "2m", 0.2682, 0, 0.7475], ["Te", "2n", 0.2625, 0.5, 0.258]], "relaxed_in": "r²SCAN+rVV10", "starting_structure": "a calculated one from the Alexandria database"}, "ground_state": {"method": "r²SCAN+rVV10", "program": "our DFT code", "energy_above_hull_meV_per_atom": 64, "magnetic_order": "antiferromagnetic", "kind_of_order_is_decided_in_this_method": false}, "notes_on_the_results": {"notes": ["Part of In 5p lies far down, among the s bands, which pull its lower mark down to −11.2 eV, and can pull its centre too, which comes out at −4.93 eV, so neither is given as a value.", "Part of Pa 6d lies far down, among the s bands, which pull its lower mark down to −10.9 eV, and can pull its centre too, which comes out at −3.81 eV, so neither is given as a value.", "Within 1.5 eV of the Fermi level the density of states, per eV and atom and averaged over about 0.1 eV, is highest (2.00) at +1.15 eV. It stays above half of that from +0.88 to +1.38 eV. Within 1.5 eV of the Fermi level it is lowest (0.029) at −1.10 eV.", "The remaining notes are on the crystal's structure and ground state.", "The magnetic order is undecided, since the lowest states are too close to rank with confidence."]}, "run_times": {"this_property": ["Our DFT code, r²SCAN+rVV10 single point with density of states (16 atoms, 120 k-points, 675-point k-mesh for the density of states, spin-polarised): 3.8 min on 16 vCPUs (Intel Xeon)."]}}